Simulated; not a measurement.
{"material": "TaV₂ on O-terminated diamond(110)", "family": "contacts to diamond", "design": {"semiconductor": "diamond", "face": "(110)", "contact": "TaV2", "termination": "O"}, "name": "TaV₂ on O-terminated diamond(110)", "semiconductor": "diamond", "semiconductor_face": "(110)", "contact": "TaV2", "contact_structure": "relaxed from COD 1527465", "contact_space_group": "Fd-3m", "spin": "none, so any magnetic order is left out", "terminating_element": "O", "segregated_element": null, "method": "Periodic cells of alternating semiconductor and contact, each with two interfaces and its own orientation of the contact, which takes the strain. The learned potential PET-MAD chose each cell's endings and arrangement. Our DFT code then relaxed all but the semiconductor's middle in r²SCAN (PAW, 480 eV). A barrier joins r²SCAN's Fermi level to the bulk's HSE06 band edges through the electrostatic potential in that middle, with spin–orbit coupling in the valence edge. It and the interface energy are means of the cell's two interfaces. The interface energy is against the bulk semiconductor and the strained contact, whose strain energy is the learned potential's, at the chemical potentials given, which are in the middle of any range that is left free, and against the pure element for any added atoms. That with no reservoir has each cell at the potentials that favour it least, of those that the two crystals allow. A relaxation has settled once its forces are under 0.12 eV/Å and the next step promises under 0.03 eV, or once they are under 0.35 eV/Å and two steps have gained under 0.03 eV.", "check_against_measurements": {"summary": "This method failed its comparison with measurements on such contacts. Against published hole barriers of 38 contacts on bare or terminated diamond, it was 0.62 eV off (root mean square), and 0.31 eV too high on average. The difference between two contacts or terminations was 0.66 eV off, which ties with the 0.67 eV of predicting none. Compounds and interface energies are unchecked. That comparison came before terminated faces were made to keep their order, and a rerun of most of those cases was no better. The calculated gap is 5.30 eV, against a measured 5.47 (as quoted by Baumann and Nemanich, Journal of Applied Physics 83, 2072, 1998). So these values are this method's, and aren't known to be a real contact's.", "properties": {}}, "notes": ["with one cell, the barrier is that of the arrangement found, and another search could give a different one", "the interface energy includes the added atoms' binding, against their own gas or crystal, so it can be negative", "every interface is clean and at 0 K; the search lets the outer 3 to 4 Å of each crystal mix, which for a reactive metal can take up most or all of the contact, as that may be only 11 Å thick", "the search is short and can miss the lowest arrangement, and the barriers have no image lowering or band bending", "the k-mesh is shifted to leave out the zone's centre, so states at a band's very edge aren't sampled; a negative barrier means that the Fermi level lies in the band, and its size is rough", "VASP supplied the band edges' small steps from the k-mesh to the true extrema, and the spin–orbit shift", "each face has one terminating atom for each of its outer atoms, and the search favoured arrangements that keep that layer on it under the contact"], "caution": "Some of these results are doubtful; see the notes after them.", "electron_barrier_eV": 3.99, "hole_barrier_eV": 1.3, "hse06_band_gap_eV": 5.3, "interface_energy_J_per_m2": -7.94, "interface_energy_with_no_reservoir_J_per_m2": -7.89, "values_are": "means over the cells", "cells_without_a_result": 0, "barrier_standard_error_eV": 0.52, "barrier_standard_error_is": "from the 0.52 eV by which such a contact's cells usually scatter", "chemical_potentials_against_the_elements_eV": {"C": 0.0, "Ta": -0.18, "V": -0.09}, "cells": [{"contact_face": "(110)", "contact_strains_percent": [0.3, 0.3], "area_angstrom2": 35.9, "formula": "C104O16Ta12V22", "electron_barrier_eV": 3.99, "hole_barrier_eV": 1.3, "interface_energy_J_per_m2": -7.94, "rough_electron_barriers_at_the_semiconductors_upper_and_lower_faces_from_the_field_in_its_middle_eV": [3.92, 4.07], "k_mesh": [6, 4, 1], "largest_force_eV_per_angstrom": 0.296, "relaxation_settled": true, "thickest_mixed_layer_angstrom": 0.0, "contact_atoms": 34, "contact_atoms_over_3.6_angstrom_from_the_semiconductors": 26, "structure_from_the_learned_potential": {"lattice_angstrom": [[5.035, 0.0, 0.0], [0.0, 7.121, 0.0], [-0.048, -0.171, 33.847]], "species": ["Ta", "Ta", "V", "V", "O", "V", "V", "O", "O", "Ta", "O", "O", "Ta", "V", "V", "O", "O", "O", "C", "C", "C", "C", "C", "C", "C", "C", "C", "C", "C", "C", "C", "C", "C", "C", "C", "C", "C", "C", "C", "C", "C", "C", "C", "C", "C", "C", "C", "C", "C", "C", "C", "C", "C", "C", "C", "C", "C", "C", "C", "C", "C", "C", "C", "C", "C", "C", "C", "C", "C", "C", "C", "C", "C", "C", "C", "C", "C", "C", "C", "C", "C", "C", "C", "C", "C", "C", "C", "C", "C", "C", "C", "C", "C", "C", "C", "C", "C", "C", "C", "C", "C", "C", "C", "C", "C", "C", "C", "C", "C", "C", "C", "C", "C", "C", "C", "C", "C", "C", "C", "C", "C", "C", "O", "O", "O", "O", "O", "O", "O", "O", "V", "V", "Ta", "Ta", "V", "V", "Ta", "Ta", "V", "V", "V", "V", "Ta", "V", "V", "Ta", "V", "V", "Ta", "V", "V", "Ta", "V", "V"], "cartesian_positions_angstrom": [[4.553, 0.626, -12.722], [2.164, 5.913, -12.824], [3.391, 3.228, -12.53], [0.844, 3.303, -12.295], [0.874, 6.753, -11.519], [4.646, 5.348, -11.186], [2.01, 1.122, -11.238], [2.402, 2.964, -10.845], [3.165, 5.071, -9.948], [4.196, 2.508, -9.846], [0.781, 1.392, -9.681], [0.301, 5.984, -9.4], [1.477, 4.462, -9.11], [3.608, 6.336, -8.577], [1.386, 0.152, -8.384], [2.609, 3.241, -8.159], [0.031, 3.325, -8.164], [3.617, 1.105, -8.202], [1.244, 5.397, -6.965], [2.505, 2.597, -6.92], [0.023, 2.587, -6.939], [3.763, 5.439, -6.865], [1.268, 1.697, -6.89], [3.758, 1.753, -6.911], [5.02, 6.266, -6.878], [2.49, 6.252, -6.829], [3.766, 4.434, -5.713], [1.247, 4.446, -5.715], [2.501, 3.561, -5.706], [-0.006, 3.555, -5.708], [3.774, 0.879, -5.656], [0.002, 0.016, -5.639], [2.507, 0.017, -5.611], [1.254, 0.901, -5.612], [1.246, 5.334, -4.415], [2.508, 2.681, -4.414], [3.77, 5.332, -4.407], [5.028, 2.68, -4.414], [3.77, 1.793, -4.41], [5.025, 6.23, -4.408], [2.511, 6.219, -4.391], [1.248, 1.791, -4.388], [0.0, 0.0, -3.147], [3.777, 4.451, -3.147], [0.0, 3.561, -3.147], [3.777, 0.89, -3.147], [2.518, 0.0, -3.147], [1.259, 4.451, -3.147], [2.518, 3.561, -3.147], [1.259, 0.89, -3.147], [1.259, 1.78, -1.888], [0.0, 6.231, -1.888], [1.259, 5.341, -1.888], [0.0, 2.67, -1.888], [3.777, 1.78, -1.888], [2.518, 6.231, -1.888], [3.777, 5.341, -1.888], [2.518, 2.67, -1.888], [2.518, 3.561, -0.629], [1.259, 0.89, -0.629], [2.518, 0.0, -0.629], [1.259, 4.451, -0.629], [0.0, 3.561, -0.629], [3.777, 0.89, -0.629], [0.0, 0.0, -0.629], [3.777, 4.451, -0.629], [3.777, 5.341, 0.629], [2.518, 2.67, 0.629], [3.777, 1.78, 0.629], [2.518, 6.231, 0.629], [1.259, 5.341, 0.629], [0.0, 2.67, 0.629], [1.259, 1.78, 0.629], [0.0, 6.231, 0.629], [0.0, 0.0, 1.888], [3.777, 4.451, 1.888], [0.0, 3.561, 1.888], [3.777, 0.89, 1.888], [2.518, 0.0, 1.888], [1.259, 4.451, 1.888], [2.518, 3.561, 1.888], [1.259, 0.89, 1.888], [1.259, 1.78, 3.147], [0.0, 6.231, 3.147], [1.259, 5.341, 3.147], [0.0, 2.67, 3.147], [3.777, 1.78, 3.147], [2.518, 6.231, 3.147], [3.777, 5.341, 3.147], [2.518, 2.67, 3.147], [2.511, 3.553, 4.403], [5.028, 3.559, 4.395], [3.764, 0.897, 4.415], [5.028, 7.136, 4.393], [3.765, 4.447, 4.39], [2.511, 7.126, 4.421], [1.254, 4.449, 4.398], [1.258, 0.895, 4.417], [5.025, 2.666, 5.66], [2.505, 2.674, 5.672], [3.751, 1.792, 5.671], [5.015, 6.232, 5.653], [2.506, 6.226, 5.682], [1.244, 1.779, 5.68], [3.77, 5.336, 5.63], [1.252, 5.348, 5.64], [0.006, 3.572, 6.895], [2.509, 3.58, 6.917], [-0.051, 0.042, 6.821], [2.503, 7.105, 6.98], [3.827, 4.464, 6.902], [1.209, 0.832, 6.992], [1.258, 4.46, 6.892], [3.756, 0.863, 6.967], [2.463, 2.669, 8.148], [-0.029, 2.692, 8.14], [0.148, 5.558, 8.748], [2.62, 6.055, 8.28], [3.938, 5.402, 8.032], [1.185, 1.78, 8.18], [3.745, 1.835, 8.173], [1.329, 5.322, 8.065], [2.414, 3.376, 9.35], [-0.048, 3.373, 9.379], [5.246, 6.001, 10.001], [2.686, 6.522, 9.568], [1.148, 1.215, 9.459], [3.753, 1.335, 9.478], [1.234, 4.245, 11.792], [3.524, 4.567, 11.086], [1.125, 2.636, 10.81], [3.636, 2.769, 10.757], [-0.296, 0.499, 11.135], [2.079, 5.914, 11.223], [4.607, 4.763, 12.486], [2.195, 1.258, 12.495], [4.596, 2.167, 13.711], [2.074, 3.906, 13.746], [3.355, 6.658, 13.679], [0.81, 6.712, 13.748], [2.08, 1.305, 15.009], [4.584, 4.853, 14.966], [4.59, 0.412, 16.221], [3.334, 3.072, 16.237], [0.812, 3.075, 16.23], [2.07, 5.743, 16.206], [4.589, 4.849, 17.467], [2.065, 1.313, 17.487], [2.07, 3.951, 18.744], [0.806, 6.649, 18.712], [3.329, 6.646, 18.685], [4.586, 2.207, 18.752], [2.047, 1.35, 20.0], [4.602, 4.812, 19.979]]}, "structure_relaxed_in_r2scan": {"lattice_angstrom": [[5.035, 0.0, 0.0], [0.0, 7.121, 0.0], [0.019, -0.138, 33.815]], "species": ["Ta", "Ta", "V", "V", "O", "V", "V", "O", "O", "Ta", "O", "O", "Ta", "V", "V", "O", "O", "O", "C", "C", "C", "C", "C", "C", "C", "C", "C", "C", "C", "C", "C", "C", "C", "C", "C", "C", "C", "C", "C", "C", "C", "C", "C", "C", "C", "C", "C", "C", "C", "C", "C", "C", "C", "C", "C", "C", "C", "C", "C", "C", "C", "C", "C", "C", "C", "C", "C", "C", "C", "C", "C", "C", "C", "C", "C", "C", "C", "C", "C", "C", "C", "C", "C", "C", "C", "C", "C", "C", "C", "C", "C", "C", "C", "C", "C", "C", "C", "C", "C", "C", "C", "C", "C", "C", "C", "C", "C", "C", "C", "C", "C", "C", "C", "C", "C", "C", "C", "C", "C", "C", "C", "C", "O", "O", "O", "O", "O", "O", "O", "O", "V", "V", "Ta", "Ta", "V", "V", "Ta", "Ta", "V", "V", "V", "V", "Ta", "V", "V", "Ta", "V", "V", "Ta", "V", "V", "Ta", "V", "V"], "cartesian_positions_angstrom": [[4.597, 0.643, -12.691], [2.186, 5.896, -12.759], [3.442, 3.197, -12.55], [0.889, 3.269, -12.404], [0.946, 6.77, -11.461], [4.649, 5.403, -11.202], [2.057, 1.166, -11.259], [2.426, 2.977, -10.873], [3.163, 5.074, -9.994], [4.202, 2.57, -9.823], [0.808, 1.436, -9.667], [0.291, 5.974, -9.398], [1.501, 4.486, -9.076], [3.622, 6.366, -8.588], [1.307, 0.191, -8.389], [2.619, 3.204, -8.185], [0.034, 3.342, -8.14], [3.688, 1.129, -8.207], [1.267, 5.38, -6.942], [2.521, 2.584, -6.921], [0.031, 2.594, -6.92], [3.771, 5.437, -6.877], [1.266, 1.695, -6.886], [3.782, 1.756, -6.904], [5.052, 6.258, -6.868], [2.49, 6.256, -6.836], [3.776, 4.435, -5.723], [1.257, 4.432, -5.712], [2.516, 3.556, -5.708], [0.003, 3.552, -5.7], [3.787, 0.877, -5.651], [0.014, 0.012, -5.636], [2.518, 0.02, -5.626], [1.265, 0.896, -5.608], [1.26, 5.33, -4.42], [2.52, 2.678, -4.413], [3.778, 5.332, -4.414], [5.036, 2.677, -4.408], [3.78, 1.791, -4.407], [5.036, 6.221, -4.401], [2.52, 6.223, -4.397], [1.26, 1.793, -4.387], [0.0, 0.0, -3.147], [3.777, 4.451, -3.147], [0.0, 3.561, -3.147], [3.777, 0.89, -3.147], [2.518, 0.0, -3.147], [1.259, 4.451, -3.147], [2.518, 3.561, -3.147], [1.259, 0.89, -3.147], [1.259, 1.78, -1.888], [0.0, 6.231, -1.888], [1.259, 5.341, -1.888], [0.0, 2.67, -1.888], [3.777, 1.78, -1.888], [2.518, 6.231, -1.888], [3.777, 5.341, -1.888], [2.518, 2.67, -1.888], [2.518, 3.561, -0.629], [1.259, 0.89, -0.629], [2.518, 0.0, -0.629], [1.259, 4.451, -0.629], [0.0, 3.561, -0.629], [3.777, 0.89, -0.629], [0.0, 0.0, -0.629], [3.777, 4.451, -0.629], [3.777, 5.341, 0.629], [2.518, 2.67, 0.629], [3.777, 1.78, 0.629], [2.518, 6.231, 0.629], [1.259, 5.341, 0.629], [0.0, 2.67, 0.629], [1.259, 1.78, 0.629], [0.0, 6.231, 0.629], [0.0, 0.0, 1.888], [3.777, 4.451, 1.888], [0.0, 3.561, 1.888], [3.777, 0.89, 1.888], [2.518, 0.0, 1.888], [1.259, 4.451, 1.888], [2.518, 3.561, 1.888], [1.259, 0.89, 1.888], [1.259, 1.78, 3.147], [0.0, 6.231, 3.147], [1.259, 5.341, 3.147], [0.0, 2.67, 3.147], [3.777, 1.78, 3.147], [2.518, 6.231, 3.147], [3.777, 5.341, 3.147], [2.518, 2.67, 3.147], [2.514, 3.549, 4.409], [5.036, 3.556, 4.406], [3.78, 0.894, 4.411], [5.039, 7.129, 4.399], [3.768, 4.445, 4.394], [2.52, 7.131, 4.417], [1.261, 4.451, 4.401], [1.261, 0.892, 4.421], [5.05, 2.668, 5.686], [2.529, 2.67, 5.696], [3.774, 1.787, 5.68], [5.014, 6.235, 5.625], [2.514, 6.242, 5.678], [1.244, 1.75, 5.715], [3.783, 5.342, 5.611], [1.268, 5.358, 5.641], [0.06, 3.603, 6.915], [2.573, 3.607, 6.939], [-0.171, -0.098, 6.924], [2.495, 7.131, 7.001], [3.902, 4.52, 6.885], [1.186, 0.795, 7.05], [1.33, 4.478, 6.888], [3.726, 0.899, 6.955], [2.492, 2.705, 8.183], [-0.013, 2.722, 8.158], [0.369, 5.588, 8.78], [2.755, 6.12, 8.247], [4.192, 5.696, 7.881], [1.206, 1.803, 8.226], [3.766, 1.851, 8.195], [1.499, 5.291, 8.106], [2.441, 3.404, 9.394], [-0.055, 3.415, 9.394], [5.412, 6.044, 10.022], [2.794, 6.531, 9.538], [1.196, 1.285, 9.524], [3.784, 1.354, 9.499], [1.358, 4.352, 11.799], [3.565, 4.615, 11.131], [1.134, 2.707, 10.859], [3.696, 2.79, 10.762], [-0.238, 0.507, 11.172], [2.18, 6.0, 11.222], [4.716, 4.808, 12.449], [2.277, 1.352, 12.518], [4.718, 2.218, 13.726], [2.177, 3.94, 13.722], [3.474, 6.717, 13.715], [0.907, 6.737, 13.743], [2.183, 1.344, 14.989], [4.701, 4.88, 14.961], [4.692, 0.449, 16.225], [3.432, 3.125, 16.233], [0.919, 3.123, 16.24], [2.176, 5.773, 16.207], [4.693, 4.879, 17.482], [2.171, 1.345, 17.469], [2.173, 3.994, 18.753], [0.911, 6.673, 18.699], [3.429, 6.674, 18.69], [4.689, 2.238, 18.766], [2.166, 1.356, 19.979], [4.69, 4.862, 20.031]]}}], "notes_on_the_results": {"notes": ["in cell 1 some or most of the terminating atoms have left the carbon, so the face is no longer as it's named"]}, "run_times": ["structure search with the learned potential PET-MAD (154 atoms): 1,033 s on 16 vCPUs (AMD EPYC).", "r²SCAN relaxation in our DFT code (154 atoms): 380 s on 16 vCPUs (Intel Xeon).", "r²SCAN single point in our DFT code (154 atoms): 964 s on 16 vCPUs (Intel Xeon)."]}